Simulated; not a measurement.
{"formula": "Sr0.257Ba0.743O2", "space_group": "I4/mmm", "property": "random alloy", "of": {"alloy": "Sr1-xBaxO2", "x": 0.743}, "method": {"name": "r²SCAN on a special quasirandom cell of 105 atoms, at 0 K and without the entropy of mixing; the gap is HSE06's without spin–orbit coupling, self-consistent on one k-point, plus what a dense mesh adds in the end members, and with degenerate band edges averaged", "program": "The DFT code, and icet 4.0 for the arrangement", "known_error": "In our tests on crystals other than halides to which it gave 4 to 6 eV, HSE06 missed 14 measured band gaps by 0.4 eV on average, nearly always too narrow, and 28 edges of absorption by as much, either way; in 15 alloys, mostly of tetrahedral semiconductors, its bowing was 0.2 eV off on average."}, "notes": ["The distances are means over each shared site's 10 nearest atoms.", "The formation energy is relative to bcc Ba, fcc Sr (ferromagnetic in r²SCAN, unlike the real metal; the moments lower that metal by about 8 meV per Sr atom) and O₂ molecules.", "Coordinates of k are in the reciprocal axes of the conventional cell."], "caution": "Some of these results are doubtful; see the notes after them.", "structure": {"cell": {"a": 3.773, "c": 6.765}, "sites": [[{"Sr": 0.257, "Ba": 0.743}, "2a", 0, 0, 0], ["O", "4e", 0, 0, 0.3929]], "relaxed_in": "r²SCAN", "starting_structure": "one between the relaxed SrO2 and BaO2, both begun in the structure of SrO2, which is a measured one from the Crystallography Open Database"}, "values": {"band_gap_eV": 4.17, "band_gap_with_spin_orbit_eV": 4.16, "gap_type": "direct", "valence_top_at": "zone-boundary point k = (0, 0, 1)", "conduction_bottom_at": "zone-boundary point k = (0, 0, 1)", "bowing_at_this_x_eV": -0.69, "end_members_gaps_in_this_structure_eV": {"SrO2": 4.68, "BaO2": 3.82}, "mixing_energy_meV_per_atom": 8.4, "interaction_parameter_eV_per_shared_site": 0.132, "formation_energy_eV_per_atom": -2.079, "density_g_per_cm3": 5.4, "volume_Å3_per_atom": 16.05, "volume_above_vegards_law_percent": 1.1, "mean_nearest_neighbour_distances_Å": {"Sr–O": 2.69, "Ba–O": 2.77}}, "ground_state": {"method": "r²SCAN", "program": "dft", "energy_above_hull_meV_per_atom": 11}, "notes_on_the_results": {"notes": ["The gap lies 0.1 eV above the line between the end members', and may be too wide by about as much, since so small a cell lacks the larger clusters that would narrow it. The bowing is in the same doubt.", "The structure is the supercell's average, in SrO2's symmetry, and the atoms lie up to 0.45 Å from its sites. A learned potential took the relaxation's first steps, and DFT finished it.", "The SrO₂ on the hull lies 9 meV per atom below a measured form, which is in space group I4/mmm (COD 1010114)."]}, "run_times": {"this_property": ["r²SCAN single point, 2 runs (3 atoms): 4 s (200 k-points, spin-polarised) and 4 s (864 k-points) on 4 vCPUs (Intel Xeon 6975P-C).", "r²SCAN relaxation (3 atoms, 200 k-points, 6 steps): 3 s on 4 vCPUs (AMD EPYC 9R45).", "r²SCAN single point with band energies, 2 runs (3 atoms, 200 k-points): 4 s (bands at 10 k-points) and 5 s (bands at 114 k-points) on 4 vCPUs (AMD EPYC).", "The learned potential PET-MAD, first guess at the structure, which DFT may not use (3 atoms): 11 s on 4 vCPUs (AMD EPYC).", "r²SCAN single point, 4 runs (3 atoms): from 5 s to 7 s (both of those: 280 k-points) on 4 vCPUs (AMD EPYC), summing to 24 s.", "r²SCAN relaxation (3 atoms, 200 k-points, 5 steps): 7 s on 4 vCPUs (AMD EPYC).", "r²SCAN relaxation (105 atoms, 2×2×2 k-mesh, 5 steps): 56 s on 16 vCPUs (AMD EPYC).", "r²SCAN single point with band energies, 4 runs (3 atoms): from 4 s (35 k-points, bands at 3 k-points) to 6 s (200 k-points, bands at 105 k-points) on 4 vCPUs (AMD EPYC), summing to 20 s.", "r²SCAN single point with band energies (105 atoms, 1 k-point, bands at 9 k-points): 44 s on 16 vCPUs (AMD EPYC).", "The learned potential PET-MAD, relaxations of the shaken end members, with the choice of their supercell (105 atoms): 67 s on 4 vCPUs (AMD EPYC).", "HSE06 single point with band energies, 4 runs (3 atoms, bands at 3 k-points): from 5 s (128 k-points) to 6 s (35 k-points) on 16 vCPUs (AMD EPYC), summing to 21 s.", "icet and the learned potential PET-MAD, search for a special quasirandom structure, and its relaxation to start DFT from (105 atoms): 2.0 min on 4 vCPUs (AMD EPYC).", "r²SCAN+SOC single point with band energies, 2 runs (3 atoms, 35 k-points, bands at 3 k-points): 5 to 7 s each on 4 vCPUs (AMD EPYC).", "HSE06 single point with unfolded bands (105 atoms, 1 k-point, bands at 2 k-points): 17 min on 16 vCPUs (AMD EPYC).", "Together these used 5.4 vCPU-hours.", "Its runs, timed or not, include those on its pure end members."]}}